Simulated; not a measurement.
{"formula": "Cs3Bi2Cl9", "space_group": "P-3m1", "property": "refractive index and optical absorption", "method": {"name": "r²SCAN with spin–orbit coupling, by independent particles, with the shift that would give HSE06's gap without the coupling, and without excitons, local fields or phonons", "program": "dft", "known_error": "In our tests it missed 15 measured gaps of compounds of Tl, Pb or Bi by 0.4 eV on average, mostly too low, and eight refractive indices were 4% too high."}, "notes": ["Each transition is smeared by 0.1 eV, which limits how well an onset is placed.", "The remaining notes are on the crystal's structure and ground state.", "Without spin–orbit coupling, the gap in r²SCAN+rVV10 of a compound of Pb, Bi or Po can be far wider than the real one, as it is in PbTe and Bi₂Te₃.", "With spin–orbit coupling a gap in r²SCAN+rVV10 is usually too narrow, so it needn't be nearer the real one than the gap without."], "structure": {"cell": {"a": 7.546, "c": 9.373}, "sites": [["Cs", "1a", 0, 0, 0], ["Cs", "2d", "1/3", "2/3", 0.339], ["Bi", "2d", "1/3", "2/3", 0.8084], ["Cl", "3e", 0.5, 0, 0], ["Cl", "6i", 0.1663, 0.8337, 0.661]], "relaxed_in": "r²SCAN+rVV10", "starting_structure": "a calculated one from the Materials Project"}, "values": {"refractive_index_at_long_wavelengths": 1.95, "electronic_permittivity": 3.8, "refractive_index_at_589_nm": 2.06, "refractive_index_at_589_nm_by_polarisation": {"across c": 2.06, "along c": 2.07}, "birefringence_at_long_wavelengths": 0.001, "birefringence_at_589_nm": 0.004, "abbe_number": 8.7, "onset_of_direct_absorption_at_1_per_μm_eV": 2.89, "onset_above_band_gap_eV": 0.14, "onset_of_direct_absorption_at_10_per_μm_eV": 3.11, "direct_absorption_at_589_nm_per_μm": 0, "efficiency_of_an_ideal_solar_cell_0.5_μm_thick_by_direct_absorption_percent": 5.6}, "ground_state": {"method": "r²SCAN+rVV10", "program": "dft", "energy_above_hull_meV_per_atom": 0, "magnetic_order": "none"}, "notes_on_the_results": {"notes": ["Every transition is moved up by 0.43 eV, which without the coupling would make the least direct gap 3.84 eV, as in HSE06. The coupling narrows r²SCAN's least direct gap by 0.95 eV, to 2.46 eV, which the shift makes 2.89 eV. It narrows r²SCAN's band gap by 1.09 eV, and the same change turns the 3.84 eV in HSE06 into 2.75 eV.", "All polarisations reach 1 per μm together, at 2.89 eV.", "Up to 10 eV, the mean ε₂, smoothed, has 5 peaks, of which the lowest in energy and the most prominent are 1.9 at 3.6 eV, 4.1 at 5.2 eV, 2.4 at 6.8 eV and 3.7 at 9.3 eV.", "Sunlight (AM1.5G) offers 3.5 mA/cm² above the band gap of 2.75 eV, of which a film 500 nm thick on a mirror, with no reflection at its front, absorbs 2.5 by direct transitions. With only the radiative loss of a perfect absorber with that gap, a film's efficiency would be 5.6%.", "Without the coupling, by the same functional and shift, absorption would reach 1 per μm at 3.87 eV, which is 0.03 eV above its band gap of 3.84 eV; the spread between polarisations would be 0.19 eV; the index at 589 nm would be 1.98; the Abbe number would be 16.9; a film's efficiency would be 0.1%.", "The remaining notes are on the crystal's structure and ground state.", "The crystal's relaxation began in space group P321 with 14 atoms in the primitive cell, and ended within 0.03 Å of the higher symmetry of space group P-3m1."]}, "run_times": {"this_property": ["r²SCAN single point, 2 runs (14 atoms): 10 s (18 k-points) and 18 s (100 k-points) on 4 vCPUs (AMD EPYC).", "r²SCAN single point with band energies, 2 runs (14 atoms, 18 k-points): 15 s (bands at 14 k-points) and 24 s (bands at 24 k-points) on 4 vCPUs (AMD EPYC).", "HSE06 single point with band energies (14 atoms, 18 k-points, bands at 3 k-points): 31 s on 16 vCPUs (AMD EPYC).", "r²SCAN+SOC single point with band energies (14 atoms, 18 k-points, with a search for the band edges over many further k-points): 16 s on 16 vCPUs (AMD EPYC).", "r²SCAN+SOC single point with independent-particle optics (14 atoms, 72 k-points, 1,944-point k-mesh for the optics, 160 empty bands): 26 min on 32 vCPUs (AMD EPYC).", "r²SCAN single point with independent-particle optics (14 atoms, 72 k-points, 1,944-point k-mesh for the optics, 80 empty bands): 5.0 min on 16 vCPUs (AMD EPYC).", "r²SCAN single point with independent-particle optics (14 atoms, 36 k-points, 80 empty bands): 5.8 min on 4 vCPUs (AMD EPYC).", "Together these used 16 vCPU-hours."]}}